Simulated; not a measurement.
{"step": "H2* → 2 H*", "covered_by": "Cl*, 12 in the cell, or 8.6 a nm²", "face": "Al₃Ta(110)", "about": "Part of a network of reactions for the thermal atomic layer deposition of Al3Ta on itself. The slab was cut from the crystal at rev-vdW-DF2's lattice (a = 3.846, c = 8.550 Å), and is 8.1 Å thick, with its lowest 57% of atoms held and Al outermost. In rev-vdW-DF2 it had the lowest surface energy of 23 endings of 9 low-index faces that aren't polar, each in its smallest cell, at chemical potentials midway between those of the film's equilibria with its two neighbouring solids. In rev-vdW-DF2's tests of this slab with Cl, CO and an adatom, a finer k-mesh than the energies' moved an energy of adsorption by up to 0.01 eV (0.7%), a wider cell (where the site was the same) by 0.01 eV (0.6%), and more held layers by 0.04 eV (2.3%), where the percentages are of those energies' mean size.", "method": "Plane-wave PAW DFT in our DFT code. rev-vdW-DF2 made the structures and vibrations, from starts that learned potentials proposed, and r²SCAN+rVV10, optB88-vdW and RPBE are single points on those structures. optB88-vdW is close kin to rev-vdW-DF2, so their agreement shows little. RPBE has no dispersion, so it binds large fragments too weakly, to the slab and to each other. A star marks what is adsorbed. Energies are electronic, with no zero-point energy unless they say so. PET-MAD ran with D3 dispersion. The slab is Al66Ta18, with its lowest 48 atoms held, in a cell of 1.40 nm² by 25 Å, with a dipole correction. Its k-mesh is 2×2 shifted for structures and 3×3 for energies, which are extrapolated from a Gaussian smearing of 0.2 eV. Each energy had a search for lower electronic states. rev-vdW-DF2's also tested for a magnet, and the other methods have spin only where it found one. In a bond or a structure the slab's atoms are marked (s) and the layer's (l), and z is from the slab's highest atom under the layer alone. Atoms count as bonded within 1.22 times the sum of their covalent radii plus 0.1 Å, and hollows of different stacking aren't told apart. Wavenumbers are with the slab held still, so by the reduced mass the stretch of a bond to one of its atoms is too low, by up to about half where that atom is much the lighter. The layer is held still too, so the stretch of a heavy atom's bond to one of its light atoms can be several times too low. The layer's copies are spectators, and whatever the equation names is added to them. Every structure has that same count, which stay whole on the slab but are arranged anew, and its energy is taken against the layer alone, as its own search arranged it, which needn't be the lowest way. What is added can squeeze the spectators into the rest of a small cell, which can cost more than on a wide face at this coverage. Only a metal atom that is added, bare or in a complex, may bond to spectators, and not if one of its ligands is their like. Any other bond to one counts as another species, and so as another step. Whether such a layer would form, or last at a process's temperature, isn't tested here. Each reactant and product is at its lowest found, in a cell of its own with the whole layer. But H2* was sought by landing the free molecule, so a lower form may lie behind a barrier. A path may pass through such a form, and the values still count from the given one.", "the_layer_alone_in_rev-vdW-DF2": {"copies_by_their_bonds": {"Cl to 2 Al": 7, "Cl to 2 Al and 1 Ta": 3, "Cl to 1 Al": 2}, "it_rebuilds_the_face": "It moves atoms of the slab by up to about 1.6 Å."}, "search": "The learned potential PET-MAD began 18 scans and 40 guesses with the bonds half made, tried tops in 128 further arrangements of the spectators, and refined the lowest. DFT tried 2 of its lowest paths, and a lower one may exist. Moves between sites, of the spectators too, are taken to be faster than the step.", "known_errors": ["Against 15 barriers of small molecules on Ru, Rh, Ir and NiAl, derived from measurements (three are those of functionals that match molecular beams, one of them RPBE), the mean absolute error was 0.41 eV (46% of the mean size) in rev-vdW-DF2, 0.50 (55%) in r²SCAN+rVV10, 0.35 (39%) in optB88-vdW and 0.16 (18%) in RPBE. On average rev-vdW-DF2 put the 7 from the gas 0.56 eV (77%) too low, the 5 splittings on the surface 0.29 eV (31%) too low and the 3 recombinations 0.28 eV (22%) too high. In rev-vdW-DF2, 29 differences between them of over 0.2 eV (0.87 on average) were 58% off, and 86% had the right sign. So rev-vdW-DF2 missed our pass mark (0.2 eV and 25%, with differences under 50% off and 85% right in sign). RPBE met it. Trends between faces are barely tested. No measured case had a halogen, a precursor or a large ligand, or was on Mo or a silicide.", "That check is of clean faces. Among spectators only two values were checked, water's binding among O on Ru and CO's barrier to burning among O on Rh (with 0.44 of a layer, against the measured 0.5), and the mean absolute error was 0.18 eV (20% of the mean size) in rev-vdW-DF2, 0.33 (37%) in r²SCAN+rVV10, 0.18 (21%) in optB88-vdW and 0.27 (30%) in RPBE. These are too few for a pass.", "A lower arrangement may exist. A fragment that is no step's reactant has seldom had such a start.", "Of 161 random states and tops on covered faces, a search twice as long from another seed found one lower by over 0.1 eV for 29 (18%), by 1.12 eV at most, and only a higher one for 25. It found one for 1 of the 2 that had none.", "In 14 random cases with no spin in the narrower cells, VASP's r²SCAN+rVV10 gave the saddles' heights over their two ends within 0.008 eV of this program's on average (1.0% of their mean size), and 0.04 eV at worst."], "outcome": "The top is a saddle that was converged on DFT's forces, with a negative curvature along its mode. DFT relaxations from its two sides gave the structures before and after it. Those could stop at 0.05 eV/Å, so either may be a shelf and no true minimum. The saddle's mode hardly changes the reacting H–H distance, so it's mainly another motion, such as a turn, a slide or an approach to the slab.", "top_above_the_reactants_eV": {"covered": {"rev-vdW-DF2": 0.79, "r²SCAN+rVV10": 0.75, "optB88-vdW": 0.83, "RPBE": 0.97, "range": "0.22 eV, 26% of their mean size (0.08 eV without RPBE)"}, "clean": {"rev-vdW-DF2": 1.0, "r²SCAN+rVV10": 1.01, "optB88-vdW": 1.03, "RPBE": 1.08}}, "top_above_the_free_molecule_eV": {"covered": {"rev-vdW-DF2": 0.72, "r²SCAN+rVV10": 0.7, "optB88-vdW": 0.74, "RPBE": 0.98, "range": "0.28 eV, 36% of their mean size (0.04 eV without RPBE)", "signs": "agree"}, "clean": {"rev-vdW-DF2": 0.94, "r²SCAN+rVV10": 0.95, "optB88-vdW": 0.96, "RPBE": 1.09}}, "top_above_the_products_eV": {"covered": {"rev-vdW-DF2": 1.78, "r²SCAN+rVV10": 2.01, "optB88-vdW": 1.77, "RPBE": 1.69, "range": "0.32 eV, 18% of their mean size (0.24 eV without RPBE)"}, "clean": {"rev-vdW-DF2": 0.82, "r²SCAN+rVV10": 0.85, "optB88-vdW": 0.86, "RPBE": 0.8}}, "reaction_energy_eV": {"covered": {"rev-vdW-DF2": -1.0, "r²SCAN+rVV10": -1.25, "optB88-vdW": -0.95, "RPBE": -0.72, "range": "0.53 eV, 54% of their mean size (0.30 eV without RPBE)", "signs": "agree"}, "clean": {"rev-vdW-DF2": 0.18, "r²SCAN+rVV10": 0.15, "optB88-vdW": 0.17, "RPBE": 0.28}}, "rise_of_the_top_from_the_clean_face_eV": {"rev-vdW-DF2": -0.22, "r²SCAN+rVV10": -0.25, "optB88-vdW": -0.22, "RPBE": -0.11, "range": "0.14 eV, 70% of their mean size (0.03 eV without RPBE)", "signs": "agree"}, "rates": {"about": "By transition-state theory, at kT/h over the highest in free energy of the top and the two sides, with no tunnelling, diffusion or count of equivalent paths. Where two fragments meet, a constant is per site, and is to be multiplied by both coverages. The adsorbate's atoms vibrate harmonically on a rigid slab, with imaginary modes and those under 50 cm⁻¹ raised to that, which understates the entropy of what is loosely bound. They leave out the layer's own vibrations and the entropy of its arrangements.", "°C": [200, 300, 400], "forward": {"rev-vdW-DF2_zero_point_change_to_the_top_eV": 0.02, "rev-vdW-DF2_prefactor_over_the_top_at_300_°C_per_s": "9.7e+10", "log10_rate_constant_per_s": {"rev-vdW-DF2": [2.4, 3.9, 4.9], "r²SCAN+rVV10": [2.8, 4.1, 5.1], "optB88-vdW": [2.0, 3.5, 4.6], "RPBE": [0.5, 2.2, 3.5], "range": [2.3, 1.9, 1.6], "range_without_RPBE": [0.8, 0.6, 0.5]}}, "backward": {"rev-vdW-DF2_zero_point_change_to_the_top_eV": -0.02, "rev-vdW-DF2_prefactor_over_the_top_at_300_°C_per_s": "5.0e+13", "log10_rate_constant_per_s": {"rev-vdW-DF2": [-5.2, -1.8, 0.6], "r²SCAN+rVV10": [-7.6, -3.7, -1.0], "optB88-vdW": [-5.1, -1.7, 0.7], "RPBE": [-4.2, -0.9, 1.4], "range": [3.4, 2.8, 2.4], "range_without_RPBE": [2.5, 2.0, 1.7]}}, "from_the_gas": {"about": "Of an ideal gas that is trapped at every collision, and then either leaves or takes this step, on 15 sites a nm². It assumes a free way to where the path begins, which may be a ready hole in the layer, so the real chance may be orders of magnitude lower.", "collisions_per_site_and_s_at_10_Pa": [57000.0, 52000.0, 48000.0], "log10_chance_per_collision_if_the_way_in_is_free": {"rev-vdW-DF2": [-9.1, -7.7, -6.6], "r²SCAN+rVV10": [-9.0, -7.5, -6.5], "optB88-vdW": [-9.3, -7.8, -6.7], "RPBE": [-11.9, -10.0, -8.6], "range": [2.9, 2.5, 2.1], "range_without_RPBE": [0.3, 0.3, 0.2]}}}, "in_rev-vdW-DF2": {"apart": {"H2*": "it lies clear of the slab", "H*": "H to 2 Al and 1 Ta"}, "along_the_path": {"before": {"eV_against_the_top_on_the_structures_mesh": -0.72, "parting_H1–H2_Å": 0.75, "bonded": "it lies clear of the slab"}, "top": {"eV_against_the_top_on_the_structures_mesh": 0.0, "parting_H1–H2_Å": 0.78, "bonded": "no bond to the slab"}, "after": {"eV_against_the_top_on_the_structures_mesh": -0.9, "parting_H1–H2_Å": 1.95, "bonded": "H to 2 Al and 1 Ta; H to 1 Al and 1 Ta"}}, "at_the_top": {"bonds_to_the_slab_Å": "none, and the nearest contact is 2.48 Å", "own_bonds_Å": {"H1–H2": 0.78}, "bader_charge_e": -0.05, "bader_charges_e": {"H1": -0.05, "H2": -0.01}, "work_function_eV": {"the_layer_alone": 5.16, "with_it": 5.09}, "wavenumbers_cm-1": "567i 192 258 353 598 3837", "to_the_nearest_spectators_Å": ["H2–Cl(l) 2.80", "H1–Cl(l) 2.87", "H2–Cl(l) 2.88"], "structure_Å": "H1 0.00 0.00 0.24; H2 0.76 -0.12 0.36; Cl(l) 0.58 -2.86 0.92; Cl(l) -1.99 1.84 1.18; Cl(l) 2.82 1.73 1.12"}}, "notes": ["The two faces' tops are bound in unlike ways, so their difference includes a change of path."], "notes_on_the_results": {"doubts": ["H2*, with the layer, moves an atom of the slab by about 1.56 Å, so it doesn't simply lie on the face as that was cut.", "H*, with the layer, moves an atom of the slab by about 1.34 Å, so it doesn't simply lie on the face as that was cut.", "The top, with the layer, moves an atom of the slab by about 1.52 Å, so it doesn't simply lie on the face as that was cut."]}, "run_times": ["a search for a fragment's layers with the learned potential PET-MAD (108 atoms): 2,797 s on 16 vCPUs (AMD EPYC).", "anneals by molecular dynamics, and relaxations with a learned potential, and not DFT (96 atoms): 98 s on one shared H100.", "relaxations with a learned potential, and not DFT (96 atoms): 2 s on one shared H100.", "rev-vdW-DF2 relaxation of a slab in our DFT code, 4 runs (96 atoms): 122 to 276 s each on 16 vCPUs (AMD EPYC).", "rev-vdW-DF2 single point on a slab in our DFT code, with a search for lower electronic states, 3 runs (96 to 98 atoms): 73 to 481 s each on 16 vCPUs (AMD EPYC, Intel Xeon).", "a search for a fragment's poses with the learned potential PET-MAD (86 atoms): 102 s on 16 vCPUs (AMD EPYC).", "a search for a step's saddles with the learned potential PET-MAD, 2 runs (86 to 98 atoms): 998 to 2,003 s each on 16 vCPUs (AMD EPYC).", "a search for a fragment's poses among spectators with the learned potential PET-MAD (98 atoms): 744 s on 16 vCPUs (Intel Xeon).", "rev-vdW-DF2 search for a saddle and its ends in our DFT code, with the learned potential PET-MAD choosing the steps (98 atoms): 1,945 s on 16 vCPUs (Intel Xeon).", "r²SCAN+rVV10 single point on a slab in our DFT code, with a search for lower electronic states, 2 runs (96 to 98 atoms): 197 to 391 s each on 16 vCPUs (AMD EPYC, Intel Xeon).", "optB88-vdW single point on a slab in our DFT code, with a search for lower electronic states, 2 runs (96 to 98 atoms): 86 to 90 s each on 16 vCPUs (AMD EPYC, Intel Xeon).", "RPBE single point on a slab in our DFT code, with a search for lower electronic states, 2 runs (96 to 98 atoms): 45 to 91 s each on 16 vCPUs (AMD EPYC, Intel Xeon).", "rev-vdW-DF2 force constants of an adsorbate by finite differences in our DFT code (98 atoms): 374 s on 16 vCPUs (Intel Xeon)."]}